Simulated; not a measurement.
{"formula": "PtHBr", "space_group": "Ama2", "property": "relaxed structure and formation energy", "method": {"name": "r²SCAN+rVV10", "program": "our DFT code", "known_error": "On molecular and organic crystals with hydrogen in our tests, none with a Hubbard U, it put 14 formation energies 0.1 eV per atom below their measured enthalpies, and made volumes 5% too small, on average. Its competing phases and elements may have used any of our builds. Put on one zero, their energies agreed within 0.13 meV per atom in nine of ten, but about one magnetic run in fifty ended in another state."}, "notes": ["A learned potential took the relaxation's first steps, and DFT finished it. No distortion of lower symmetry was looked for, except any that an order of spins or orbitals brings, so the crystal may be unstable against one.", "The values with spin–orbit coupling rest on a further run, with no atom moved. All the others leave it out. In our tests on six compounds, our DFT code and VASP differed by 0.01 eV per atom on average in the coupling's effect on the formation energy.", "The hull is built from a list of measured and predicted phases of these elements, in the same method. Most of those were relaxed by a learned potential and then loosely by DFT, which in a few left the potential's cell as it was.", "In our tests the cohesive energies of 22 transition metals missed by 0.4 eV per atom on average, and a compound carries its elements' errors in proportion.", "The formation energy leaves out zero-point energy, which matters with so much hydrogen.", "The formation energy is relative to fcc Pt, H₂ molecules and solid Br₂.", "Our list of phases has no other structure of this formula, so none was compared.", "In our tests on compounds of Rh, Ir, Pd, Pt or Au with oxygen or a halogen, the gap in r²SCAN+rVV10 was typically 30 to 50% narrower than HSE06's, which may itself be too wide.", "With spin–orbit coupling a gap in r²SCAN+rVV10 is usually too narrow, so it needn't be nearer the real one than the gap without."], "structure": {"cell": {"a": 3.734, "b": 15.245, "c": 3.753}, "sites": [["Pt", "4b", 0.25, 0.0613, 0], ["H", "4a", 0, 0, 0.2782], ["Br", "4b", 0.25, 0.3359, 0.3563]], "relaxed_in": "r²SCAN+rVV10", "before_relaxation": {"source": "a calculated one from the Open Quantum Materials Database", "space_group": "Ama2", "cell": {"a": 3.769, "b": 15.822, "c": 4.14}, "sites": [["Pt", "4b", 0.25, 0.0597, 0], ["H", "4a", 0, 0, 0.2572], ["Br", "4b", 0.25, 0.3401, 0.3834]]}}, "values": {"formation_energy_eV_per_atom": -0.151, "energy_above_hull_meV_per_atom": 25, "cohesive_energy_eV_per_atom": 3.46, "band_gap_eV": 1.81, "gap_is_direct": false, "least_direct_gap_eV": 1.93, "density_g_per_cm3": 8.58, "volume_Å3_per_atom": 17.8, "magnetic_order": "none", "formation_energy_with_spin_orbit_eV_per_atom": -0.124, "band_gap_with_spin_orbit_eV": 1.48, "least_direct_gap_with_spin_orbit_eV": 1.57, "dimensions_of_bonding": 1, "is_polar": true, "nearest_neighbours_Å": {"Pt–H": 1.68, "Pt–Br": 2.5}, "neighbours": {"Pt": "2 H at 1.68 Å (67° apart), 2 Br at 2.50 Å and 2 Pt at 2.64 Å [PtH₂Br₂, all to one side, with angles of 67, 94, 97 and 154°]", "H": "2 Pt at 1.68 Å (103° apart)", "Br": "2 Pt at 2.50 Å (97° apart)"}, "lowest_mixture_of_other_formulas": [{"formula": "HBr", "space_group": "Cmc2_1", "share_of_atoms": 0.667, "formation_energy_eV_per_atom": -0.264, "structure_is_from": "the Materials Project"}, {"formula": "Pt", "share_of_atoms": 0.333}], "energy_above_that_mixture_meV_per_atom": 25}, "notes_on_the_results": {"notes": ["Through its 2 H and 2 Br, Pt shares corners with 4 Pt (Pt–H/Br–Pt 97 to 103°).", "The strongest bonds, judged by their lengths, form chains, and the shortest contact between those is Pt–H at 3.01 Å. Between atoms other than H it is Br–Br at 3.72 Å.", "No moments survive from a start with parallel spins.", "The band gap is indirect, from a point near k = (0, 0.33, 0.44) to a point near k = (0.38, 0, 0.46). The least direct gap lies at a point near k = (0, 0.83, 0). Here k is in the reciprocal axes of the conventional cell."]}, "run_times": {"relaxation_and_ground_state": ["The learned potential PET-MAD, first guess at the structure, which DFT may not use (6 atoms): 15 s on 4 vCPUs (AMD EPYC).", "Our DFT code, r²SCAN+rVV10 single point, 2 runs (6 atoms): 4 s (64 k-points) and 9 s (80 k-points, spin-polarised) on 4 vCPUs (Intel Xeon).", "Our DFT code, r²SCAN+rVV10 relaxation (6 atoms, 80 k-points, 8 steps): 14 s on 4 vCPUs (Intel Xeon).", "Our DFT code, r²SCAN+rVV10 relaxation (6 atoms, 384 k-points, 5 steps): 14 s on 16 vCPUs (Intel Xeon).", "Our DFT code, r²SCAN+rVV10 single point with band energies, 4 runs (6 atoms, 72 k-points): from 8 s (bands at 10 k-points) to 15 s (bands at 102 k-points) on 4 vCPUs (Intel Xeon), summing to 42 s.", "Our DFT code, r²SCAN+rVV10+SOC single point with band energies (6 atoms, 64 k-points, bands at 14 k-points): 7 s on 4 vCPUs (Intel Xeon).", "Our DFT code, r²SCAN+rVV10+SOC single point with band energies (6 atoms, 64 k-points, with a search for the band edges over many further k-points): 10 s on 16 vCPUs (Intel Xeon).", "Together these used 12 vCPU-minutes."]}}